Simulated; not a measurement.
{"material": "amorphous SiO₂/largely crystalline HfO₂ with an oxide layer of 50% B and 50% Zr", "family": "dipole layers between amorphous silica and largely crystalline hafnia", "design": {"dopant": "B", "codopant": "Zr", "share": 50}, "added_cations_1e14_per_cm2": {"B": 3.63, "Zr": 3.63}, "method": "Learned potentials made this structure. NEP89 quenched the two films, and PET-MAD relaxed them, and then, with every mass set to 25 u, melted the middle of the stack at 5000 K, held it at 3200 K for 4.5 ps, cooled it to 1400 K in 9 ps and then to 100 K, and relaxed it. r²SCAN at 500 eV (PAW, Γ point, dipole correction) then relaxed it for up to 12 steps, towards 0.12 eV/Å. Atoms tagged 0 stayed where the potentials put them, and those tagged 2 moved as one body. The undoped stacks' and crystalline oxides' values were calculated beforehand in the DFT code, with the same PAW files. A threshold shift is the vacuum step of a blank, which is the same stack with a layer of HfO₂, less this stack's.", "check_against_measurements": "This method missed its check: for six elements, differences between mean shifts were 0.32 V off, where 0.25 was allowed and predicting no change gives 0.44. That supports a large change's direction, and not its size. The other quantities are unchecked. No measured shift was compared for B. No measured shift was compared for Zr.", "limits": "There is no silicon channel, gate metal or fixed charge, and the layer was put at the interface by hand. The potentials have no explicit long-range electrostatics. PET-MAD's energies favour large dipoles more than r²SCAN's do, so it probably exaggerates differences between layers. The slab's free faces can set its gap. The melt's height is fixed by an assumed volume for each oxide, which the added thickness mostly repeats.", "note": "This is one small glass. Its step scatters from glass to glass by 0.6 to 1.2 V, depending on the layer, so only the mean of many is a prediction. A state's shares are as the DFT code divides it among the atoms, and another division would give other shares.", "zero_of_the_shifts": "The blank only adds HfO₂ to HfO₂, which should shift nothing, yet its vacuum step lies 0.26 ± 0.05 V from that of the stack with no layer, for an unknown cause. So the zero of these shifts is unsure by about that much, and those from the blank were mostly more negative than the measured ones. This layer's mean shift is negative from the blank and positive from the stack with no layer, so the calculation doesn't show which way it moves a threshold.", "threshold_shift_of_all_cells_V": {"mean": -0.126, "standard_error": 0.064, "cells": 127, "mean_from_the_stack_with_no_layer": 0.138}, "r2SCAN": {"vacuum_step_hafnia_less_silica_eV": -2.321, "slab_gap_eV": 2.848, "highest_filled_state_shares": {"O": 0.94, "Si": 0.06, "Hf": 0.0, "B": 0.0, "Zr": 0.0}, "lowest_empty_state_shares": {"O": 0.34, "Si": 0.0, "Hf": 0.25, "B": 0.01, "Zr": 0.4}, "threshold_shift_V": 0.796, "largest_force_left_eV_per_angstrom": 0.061, "dopants": {"B": {"effective_coordination_number": 2.97, "oxygen_bond_angstrom": 1.373, "share_of_its_oxygens_on_Si": 0.5, "share_of_its_oxygens_on_Hf": 0.33}, "Zr": {"effective_coordination_number": 4.23, "oxygen_bond_angstrom": 2.026, "share_of_its_oxygens_on_Si": 0.53, "share_of_its_oxygens_on_Hf": 0.24}}, "Si_O_Si_bridges": 41, "oxygens_on_one_Si": 14, "O_O_bonds": 0}, "structure_from_the_learned_potentials": {"cell_angstrom": [10.5, 10.5, 29.0], "elements": "O Si Si O O O Si O O O O Si O Si Si O Si Si O O O Si Si O O O O O O O O O Si O O O Si Si O O O Si O O O O Si O Si O Si O O O O Si O O Si Si O O Si Si O O Si O Si O O O Hf O O Hf O O Hf O O O Hf Hf Hf O O Hf O O Hf O O Hf O O O Hf O O O O O O Hf Hf O O O O O O O O O O O Hf Hf O O O O O O Hf Hf O O Hf O O Hf Hf Hf O O O O Hf O Hf Hf Hf O O B O O Zr O Zr Zr O O O B O O O B O O B O Zr", "tags": "1101111001111010111110111011011110010100000000110000011001111100100100001221221122211221221112221111111221112112122212211121221222112222211112211111111111111111111111", "positions_angstrom": [[0.899, 1.96, 9.193], [2.052, 8.68, 9.39], [0.545, 3.571, 8.808], [3.335, 6.156, 12.717], [0.306, 4.449, 10.104], [7.949, 3.804, 12.358], [3.78, 4.538, 12.401], [4.433, 6.752, 5.221], [5.133, 9.379, 5.717], [0.756, 10.107, 12.575], [4.863, 5.528, 9.43], [8.564, 6.864, 11.177], [8.684, 0.137, 13.007], [8.955, 9.348, 6.857], [4.675, 10.078, 13.019], [5.259, 4.156, 5.277], [1.9, 9.009, 12.281], [7.707, 9.346, 12.704], [1.971, 7.946, 13.545], [3.517, 9.452, 9.357], [7.149, 6.192, 11.57], [8.358, 6.497, 8.111], [4.798, 7.966, 15.167], [5.366, 4.41, 12.206], [2.93, 4.362, 11.062], [4.256, 7.725, 7.658], [8.916, 6.692, 9.605], [7.835, 9.377, 16.904], [6.817, 6.023, 8.035], [4.493, 1.176, 13.1], [8.424, 8.432, 11.61], [6.133, 9.62, 12.457], [5.054, 9.466, 8.901], [9.848, 2.943, 7.833], [9.446, 10.3, 8.071], [1.146, 4.87, 12.905], [4.066, 5.213, 5.655], [3.966, 2.146, 14.284], [5.896, 3.523, 7.687], [5.955, 1.586, 5.762], [10.474, 4.151, 5.544], [6.244, 3.152, 6.141], [1.408, 8.662, 7.894], [2.59, 8.597, 5.654], [10.284, 9.016, 5.932], [8.441, 7.936, 7.431], [6.829, 4.593, 11.56], [9.59, 0.699, 10.626], [6.064, 0.06, 6.375], [7.864, 3.404, 5.955], [1.165, 8.214, 6.361], [2.559, 4.74, 5.207], [1.379, 4.453, 7.71], [6.193, 8.732, 9.597], [2.822, 1.353, 15.151], [1.242, 4.994, 6.159], [0.971, 6.608, 6.19], [2.571, 6.85, 9.27], [10.044, 0.678, 12.181], [10.493, 0.53, 9.253], [3.412, 9.583, 12.114], [6.909, 4.094, 10.001], [9.262, 3.897, 6.619], [3.867, 6.323, 8.448], [1.12, 10.006, 9.777], [5.434, 0.229, 7.875], [4.122, 8.143, 6.06], [1.619, 8.03, 10.994], [6.134, 4.733, 8.748], [9.126, 5.378, 7.261], [7.634, 10.082, 6.218], [3.843, 5.244, 7.254], [3.82, 2.525, 18.523], [5.558, 7.754, 21.976], [5.557, 10.477, 21.783], [7.141, 2.186, 18.327], [9.057, 7.753, 21.975], [7.309, 5.267, 23.738], [9.546, 5.617, 16.328], [2.236, 8.511, 16.864], [9.06, 10.477, 21.783], [0.307, 2.827, 23.787], [9.058, 3.974, 23.364], [9.15, 5.208, 19.661], [5.352, 10.311, 19.714], [3.807, 5.268, 23.738], [9.056, 2.503, 21.975], [7.258, 7.714, 18.013], [3.807, 8.076, 23.79], [7.307, 2.826, 23.793], [9.17, 10.315, 19.657], [0.382, 1.248, 20.139], [9.111, 1.324, 18.196], [9.059, 9.224, 23.366], [0.308, 8.076, 23.789], [0.308, 0.018, 23.74], [8.171, 8.745, 19.432], [2.032, 5.13, 19.66], [6.087, 7.336, 14.409], [7.944, 6.851, 15.796], [9.697, 4.094, 17.706], [5.758, 8.506, 19.166], [1.937, 0.95, 17.907], [0.306, 5.268, 23.738], [2.058, 3.974, 23.364], [0.318, 2.586, 18.48], [3.792, 6.43, 20.092], [7.561, 3.764, 19.538], [7.307, 0.016, 23.74], [3.578, 6.906, 14.951], [2.301, 6.45, 17.966], [9.059, 5.227, 21.78], [0.374, 6.328, 20.132], [2.058, 10.476, 21.783], [5.558, 5.228, 21.782], [5.558, 2.503, 21.977], [7.2, 0.933, 20.023], [5.558, 3.974, 23.365], [7.307, 6.639, 22.264], [5.131, 8.226, 16.703], [7.32, 6.245, 20.175], [3.494, 9.238, 19.363], [2.058, 2.502, 21.975], [8.809, 6.418, 18.089], [3.808, 2.827, 23.79], [3.807, 1.387, 22.266], [5.737, 4.952, 19.646], [7.308, 8.075, 23.792], [2.057, 5.227, 21.781], [2.058, 9.223, 23.365], [0.328, 3.847, 19.976], [3.829, 3.92, 19.925], [0.307, 6.638, 22.263], [5.558, 9.224, 23.366], [0.306, 1.388, 22.265], [2.057, 7.754, 21.973], [3.808, 0.018, 23.741], [3.716, 1.197, 20.111], [2.098, 3.564, 18.096], [1.878, 10.317, 19.701], [5.638, 6.209, 18.12], [7.307, 1.388, 22.266], [3.807, 6.639, 22.264], [4.067, 7.564, 18.364], [10.486, 0.122, 15.685], [5.384, 1.004, 18.121], [2.926, 6.962, 13.743], [3.464, 3.543, 13.665], [7.418, 1.946, 16.278], [8.414, 0.06, 15.57], [5.524, 3.491, 18.114], [1.826, 10.432, 16.103], [9.853, 4.046, 12.963], [9.463, 4.385, 14.848], [5.223, 2.415, 15.323], [8.013, 8.669, 14.234], [7.366, 7.566, 14.814], [10.38, 2.104, 12.8], [9.779, 6.134, 11.949], [6.622, 0.553, 14.676], [1.66, 7.242, 16.998], [4.359, 9.374, 14.476], [0.64, 6.768, 16.271], [6.362, 1.667, 15.387], [0.345, 9.287, 19.229], [1.423, 5.741, 11.195]]}, "structure_after_r2SCAN": {"cell_angstrom": [10.5, 10.5, 29.0], "elements": "O Si Si O O O Si O O O O Si O Si Si O Si Si O O O Si Si O O O O O O O O O Si O O O Si Si O O O Si O O O O Si O Si O Si O O O O Si O O Si Si O O Si Si O O Si O Si O O O Hf O O Hf O O Hf O O O Hf Hf Hf O O Hf O O Hf O O Hf O O O Hf O O O O O O Hf Hf O O O O O O O O O O O Hf Hf O O O O O O Hf Hf O O Hf O O Hf Hf Hf O O O O Hf O Hf Hf Hf O O B O O Zr O Zr Zr O O O B O O O B O O B O Zr", "tags": "1101111001111010111110111011011110010100000000110000011001111100100100001221221122211221221112221111111221112112122212211121221222112222211112211111111111111111111111", "positions_angstrom": [[0.912, 1.966, 9.176], [2.056, 8.706, 9.385], [0.545, 3.571, 8.808], [3.377, 6.273, 12.816], [0.332, 4.478, 10.096], [7.964, 3.912, 12.417], [3.809, 4.67, 12.474], [4.433, 6.752, 5.221], [5.133, 9.379, 5.717], [0.783, 10.225, 12.553], [4.862, 5.528, 9.427], [8.565, 6.922, 11.165], [8.729, 0.205, 13.003], [8.955, 9.348, 6.857], [4.701, 10.236, 13.028], [5.259, 4.156, 5.277], [1.933, 9.124, 12.278], [7.722, 9.439, 12.672], [1.996, 8.084, 13.556], [3.518, 9.48, 9.359], [7.148, 6.26, 11.556], [8.358, 6.497, 8.111], [4.807, 8.133, 15.229], [5.388, 4.494, 12.257], [2.97, 4.477, 11.128], [4.256, 7.725, 7.658], [8.925, 6.71, 9.603], [7.86, 9.626, 16.832], [6.817, 6.023, 8.035], [4.523, 1.334, 13.171], [8.429, 8.492, 11.607], [6.163, 9.795, 12.452], [5.057, 9.484, 8.913], [9.848, 2.943, 7.833], [9.446, 10.3, 8.071], [1.159, 4.962, 12.909], [4.066, 5.213, 5.655], [4.029, 2.31, 14.363], [5.896, 3.523, 7.687], [5.955, 1.586, 5.762], [10.474, 4.151, 5.544], [6.244, 3.152, 6.141], [1.408, 8.662, 7.894], [2.59, 8.597, 5.654], [10.284, 9.016, 5.932], [8.441, 7.936, 7.431], [6.836, 4.659, 11.577], [9.602, 0.78, 10.621], [6.064, 0.06, 6.375], [7.864, 3.404, 5.955], [1.165, 8.214, 6.361], [2.559, 4.74, 5.207], [1.379, 4.453, 7.71], [6.177, 8.754, 9.638], [2.884, 1.532, 15.24], [1.242, 4.994, 6.159], [0.971, 6.608, 6.19], [2.57, 6.857, 9.277], [10.069, 0.792, 12.17], [10.488, 0.547, 9.239], [3.433, 9.739, 12.137], [6.903, 4.121, 10.028], [9.262, 3.897, 6.619], [3.867, 6.323, 8.448], [1.098, 10.014, 9.772], [5.434, 0.229, 7.875], [4.122, 8.143, 6.06], [1.682, 8.098, 11.016], [6.134, 4.733, 8.748], [9.126, 5.378, 7.261], [7.634, 10.082, 6.218], [3.843, 5.244, 7.254], [3.959, 2.923, 18.678], [5.69, 8.145, 22.135], [5.689, 10.868, 21.942], [7.277, 2.544, 18.429], [9.189, 8.144, 22.134], [7.441, 5.658, 23.896], [9.626, 5.915, 16.422], [2.259, 8.854, 16.982], [9.192, 10.868, 21.942], [0.439, 3.218, 23.946], [9.189, 4.366, 23.523], [9.27, 5.61, 19.794], [5.49, 10.695, 19.857], [3.938, 5.659, 23.896], [9.188, 2.894, 22.134], [7.372, 8.078, 18.073], [3.939, 8.467, 23.948], [7.439, 3.217, 23.952], [9.312, 10.718, 19.824], [0.53, 1.654, 20.313], [9.243, 1.724, 18.404], [9.191, 9.615, 23.525], [0.44, 8.467, 23.948], [0.44, 0.409, 23.899], [8.296, 9.204, 19.413], [2.159, 5.523, 19.813], [6.09, 7.429, 14.526], [8.001, 7.079, 15.878], [9.81, 4.446, 17.831], [5.882, 8.91, 19.223], [2.017, 1.33, 18.054], [0.438, 5.659, 23.896], [2.19, 4.365, 23.523], [0.442, 2.977, 18.643], [3.895, 6.834, 20.253], [7.702, 4.156, 19.652], [7.439, 0.408, 23.899], [3.56, 7.109, 15.035], [2.413, 6.808, 18.104], [9.191, 5.618, 21.939], [0.503, 6.72, 20.286], [2.19, 10.867, 21.942], [5.69, 5.619, 21.94], [5.69, 2.894, 22.136], [7.316, 1.337, 20.182], [5.69, 4.365, 23.523], [7.439, 7.03, 22.423], [5.123, 8.461, 16.758], [7.463, 6.639, 20.341], [3.626, 9.64, 19.484], [2.19, 2.893, 22.134], [8.912, 6.777, 18.195], [3.94, 3.218, 23.949], [3.939, 1.778, 22.424], [5.897, 5.319, 19.797], [7.44, 8.466, 23.95], [2.189, 5.618, 21.94], [2.19, 9.614, 23.524], [0.439, 4.248, 20.125], [3.979, 4.313, 20.08], [0.439, 7.029, 22.422], [5.69, 9.615, 23.525], [0.438, 1.779, 22.423], [2.189, 8.145, 22.132], [3.939, 0.409, 23.9], [3.858, 1.591, 20.268], [2.231, 3.948, 18.279], [2.018, 10.72, 19.861], [5.762, 6.577, 18.295], [7.439, 1.779, 22.425], [3.939, 7.03, 22.422], [4.182, 7.943, 18.51], [10.498, 0.46, 15.807], [5.512, 1.383, 18.276], [2.945, 7.112, 13.801], [3.495, 3.698, 13.756], [7.479, 2.168, 16.39], [8.465, 0.242, 15.45], [5.664, 3.867, 18.259], [1.824, 10.76, 16.289], [9.857, 4.19, 13.052], [9.55, 4.679, 14.938], [5.26, 2.615, 15.428], [7.982, 8.8, 14.226], [7.369, 7.716, 14.874], [10.348, 2.217, 12.832], [9.782, 6.206, 11.953], [6.735, 0.898, 14.648], [1.745, 7.561, 17.124], [4.459, 9.531, 14.484], [0.738, 7.046, 16.403], [6.444, 1.93, 15.469], [0.485, 9.678, 19.454], [1.431, 5.79, 11.171]]}, "run_times": ["melt and quench of 2 cells with the learned potential PET-MAD, 64 runs (166 atoms): 2,030 to 6,661 s each on 4 vCPUs (AMD EPYC, Intel Xeon).", "r²SCAN relaxation, 127 runs (166 atoms): 93 to 760 s each on 16 vCPUs (AMD EPYC, Intel Xeon).", "HSE06 single point, 4 runs (166 atoms): 392 to 608 s each on 16 vCPUs (AMD EPYC)."]}